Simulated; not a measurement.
{"formula": "MnIn2F4", "space_group": "I4/mmm", "property": "band gap and magnetic moments under pressure", "method": {"name": "r²SCAN+U (U = 1.7 eV on Mn), from cells of slightly less and more volume with the shape and atoms relaxed, at 0 K", "program": "dft", "known_error": "In our tests of r²SCAN on nine mostly stiff crystals without moments, the gap's dE/d ln V was on average 1.0 eV from the measured one and its dE/dP 7 meV per GPa, though a soft crystal's error per GPa can be many times that, and those tests say nothing of a magnet's slopes."}, "notes": ["The remaining notes are on the crystal's structure and ground state.", "In our tests on five chlorides and bromides, the gap in r²SCAN with a U was up to 1.5 eV too narrow. We have tested no fluoride, whose gap may be several eV too narrow.", "r²SCAN+U can choose the wrong magnetic order, or give one to a crystal that really has none."], "caution": "Some of these results are doubtful; see the notes after them.", "values": {"gap_slope_with_pressure_meV_per_GPa": -23.7, "gap_slope_with_log_volume_eV": 1.22, "least_direct_gap_slope_with_log_volume_eV": 0.96, "log_moment_slope_with_log_volume": 0.04, "hydrostatic_bulk_modulus_GPa": 51.5}, "structure": {"cell": {"a": 4.216, "c": 13.599}, "sites": [["Mn", "2a", 0, 0, 0], ["In", "4e", 0, 0, 0.3468], ["F", "4c", 0, 0.5, 0], ["F", "4e", 0, 0, 0.1556]], "relaxed_in": "r²SCAN+U (U = 1.7 eV on Mn)", "starting_structure": "a calculated one from the Alexandria database"}, "ground_state": {"method": "r²SCAN+U", "program": "dft", "energy_above_hull_meV_per_atom": 126, "band_gap_eV": 2.34, "magnetic_order": "antiferromagnetic"}, "notes_on_the_results": {"notes": ["With 2% less and more volume (steps of 0.02 in ln V), and the shape and atoms relaxed, in the same magnetic order, the pressure changes by +1.10 and −0.97 GPa, which is a bulk modulus of 51.5 GPa. Each 1% of volume changes a by 0.31% and c by 0.37%.", "The r²SCAN+U gap changes by −28 meV when squeezed and by +21 meV when stretched, so dE/d ln V is 1.22 eV and dE/dP is −23.7 meV per GPa.", "The least direct gap changes by −23 meV when squeezed and by +15 meV when stretched, so its dE/d ln V is 0.96 eV and its dE/dP is −18.6 meV per GPa. The two sides differ, so that slope is rough.", "The integral of the spin density's size, which is 0.70 μB per atom, changes by −0.09% when squeezed and by +0.08% when stretched, so d ln m/d ln V is 0.04.", "A small strain leads to a lower energy, so the structure may be unstable, and these results are for it with its symmetry kept.", "A slope of under 1 eV in the volume is within the method's error, so even its sign is unsure."]}, "run_times": {"this_property": ["r²SCAN+U relaxation in a fixed cell, 8 runs (14 atoms, 160 k-points, spin-polarised): from 11 s (2 steps) to 17 s (4 steps) on 16 vCPUs (AMD EPYC), summing to 1.8 min.", "r²SCAN+U single point with band energies, 3 runs (14 atoms, 160 k-points, bands at 37 k-points, spin-polarised): 9 to 11 s each on 16 vCPUs (AMD EPYC), summing to 29 s.", "Together these used 37 vCPU-minutes."]}}